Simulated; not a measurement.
{"series": "interstitial H in a stack of amorphous ZrO₂ on amorphous Al₂O₃, by its depth at interface 2, amorphous ZrO₂ over amorphous Al₂O₃", "what_changes": "its depth, and with it the local bonds and strain, and the potential of any built-in field, which in a glass is an accident of this small cell", "about": "These values are gathered from the members' own records, and the series may have further members that aren't given here. A pair of members is compared in the methods that have both. The methods disagree on it if two put it in opposite orders, each by more than any stated margin, and it's otherwise too close to tell if one is within that margin. Signs are counted likewise. A percentage is null where the mean size is within the margin. Agreement between methods doesn't show that they're right.", "quantities": [{"quantity": "the formation energy of charge +1, in eV, with atoms exchanged with their elements and the Fermi level at the valence edge of amorphous ZrO₂", "methods_and_checks": ["Plane-wave PAW DFT, with waves that fade out about a cutoff of 510 eV and end at 561, the one k-point (¼, ¼, ¼) and 0.01 eV of Gaussian smearing. The meta-GGA r²SCAN and the screened hybrid HSE06 each relaxed all the atoms, at a fixed lattice. Each cell is a periodic stack of 200 to 350 atoms or so, and a charge's images are corrected for in a model of layered dielectrics. Each charge has the lowest form that a search found near that site with the charge kept at the defect. Where a level lies outside the stack's gap, one of its charges is only metastable, and may lie several eV over a form that gives its carrier to the bands. A layer's band edges are calculated apart, in the same functional on a k-mesh, and lined up by the potential at its inner atoms. They are the bulk material's, and lack a thin layer's confinement, though a monolayer's are those of the lone sheet. A crystal's have r²SCAN's shift from spin–orbit coupling, which nothing else has, and a glass's lie in the tails of its bands. Against 10 measured levels of dangling bonds at Si and SiC under SiO₂, HSE06 was 0.58 eV off on average (28% of the gap). That failed our check, as it did no better between like cases than predicting no change. On Si its +1/0 levels were on average 0.31 eV too low (28%), and its 0/−1 levels 0.13 eV too high (12%). On SiC those of a C adatom over a second-layer C, which may not be the measured centre, were 2.01 eV too high (62%). Against 46 measured levels of main-group defects in bulk crystals, placed in the middle of such stacks' channels, HSE06 gave a value for 43, and was 0.13 eV off on average (7% of the gap). That missed our marks, but beat predicting no change between like cases. Against 24 measured levels of transition metals placed likewise, HSE06 was 0.18 eV off on average (13% of the gap). That passed our check. Against 9 measured levels in insulators, which are less surely assigned, HSE06 gave a value for 7, and was 0.54 eV off on average (8% of the insulator's calculated gap), mostly too low. That missed our marks, but beat predicting no change between like cases. Against 36 measured valence offsets at insulators, HSE06 was 0.73 eV off on average (36% of their size), mostly too low. That missed our marks, but beat predicting no change between like cases. HSE06's isotropic hyperfine couplings were a median of 22% from 9 measured ones. That missed our marks, but beat predicting no change between like cases."], "members": [{"member": "5.5 Å into the amorphous Al₂O₃ from interface 1, amorphous ZrO₂ under amorphous Al₂O₃ (started beside O185)", "HSE06": -3.07, "HISS": -3.65, "r²SCAN": -2.21}, {"member": "3.4 Å into the amorphous Al₂O₃ from interface 2, amorphous ZrO₂ over amorphous Al₂O₃ (started beside O202)", "note": "In HSE06 these atoms have left their sites in the clean stack, by up to 1.5 Å: in charge +1, Al166. The energies and levels of such a charge include that rearrangement. In HSE06's charge 0 the H is no atom or hydride, but still a proton on an anion, and each electron beyond charge +1 lies on the stack's own atoms beside it.", "HSE06": -3.53, "HISS": -4.17, "r²SCAN": -2.63}, {"member": "1.9 Å into the amorphous Al₂O₃ from interface 2, amorphous ZrO₂ over amorphous Al₂O₃ (started beside O203)", "note": "In charge 0 the atoms ended in different forms in HSE06 and r²SCAN, so part of their difference is one of structure. In HSE06's charge 0 the H is no atom or hydride, but still a proton on an anion, and each electron beyond charge +1 lies on the stack's own atoms beside it.", "HSE06": -3.06, "HISS": -3.64, "r²SCAN": -2.24}, {"member": "1.9 Å into the amorphous Al₂O₃ from interface 2, amorphous ZrO₂ over amorphous Al₂O₃ (started beside O214)", "note": "In charge 0 the atoms ended in different forms in HSE06 and r²SCAN, so part of their difference is one of structure. In HSE06's charge 0 the H is no atom or hydride, but still a proton on an anion, and each electron beyond charge +1 lies on the stack's own atoms beside it.", "HSE06": -3.06, "HISS": -3.64, "r²SCAN": -2.23}, {"member": "0.4 Å into the amorphous Al₂O₃ from interface 2, amorphous ZrO₂ over amorphous Al₂O₃ (started beside O177)", "note": "In charge 0 the atoms ended in different forms in HSE06 and r²SCAN, so part of their difference is one of structure. In HSE06's charge 0 the H is no atom or hydride, but still a proton on an anion, and each electron beyond charge +1 lies on the stack's own atoms beside it.", "HSE06": -2.97, "HISS": -3.55, "r²SCAN": -2.11}, {"member": "0.4 Å into the amorphous Al₂O₃ from interface 2, amorphous ZrO₂ over amorphous Al₂O₃ (started beside O230)", "note": "In charge 0 the atoms ended in different forms in HSE06 and r²SCAN, so part of their difference is one of structure. In HSE06's charge 0 the H is no atom or hydride, but still a proton on an anion, and each electron beyond charge +1 lies on the stack's own atoms beside it."}, {"member": "2.0 Å into the amorphous ZrO₂ from interface 2, amorphous ZrO₂ over amorphous Al₂O₃ (started beside O198)", "note": "In charge +1 the atoms ended in different forms in HSE06 and r²SCAN, so part of their difference is one of structure. In HSE06's charge 0 the H is no atom or hydride, but still a proton on an anion, and each electron beyond charge +1 lies on the stack's own atoms beside it.", "HSE06": -3.66, "HISS": -4.29, "r²SCAN": -2.85}, {"member": "4.6 Å into the amorphous ZrO₂ from interface 2, amorphous ZrO₂ over amorphous Al₂O₃ (started beside O58)", "note": "In HSE06's charge 0 the H is no atom or hydride, but still a proton on an anion, and each electron beyond charge +1 lies on the stack's own atoms beside it.", "HSE06": -3.01, "HISS": -3.62, "r²SCAN": -2.28}]}, {"quantity": "the level +1/−1, in eV over the valence edge of amorphous ZrO₂", "methods_and_checks": ["Plane-wave PAW DFT, with waves that fade out about a cutoff of 510 eV and end at 561, the one k-point (¼, ¼, ¼) and 0.01 eV of Gaussian smearing. The meta-GGA r²SCAN and the screened hybrid HSE06 each relaxed all the atoms, at a fixed lattice. Each cell is a periodic stack of 200 to 350 atoms or so, and a charge's images are corrected for in a model of layered dielectrics. Each charge has the lowest form that a search found near that site with the charge kept at the defect. Where a level lies outside the stack's gap, one of its charges is only metastable, and may lie several eV over a form that gives its carrier to the bands. A layer's band edges are calculated apart, in the same functional on a k-mesh, and lined up by the potential at its inner atoms. They are the bulk material's, and lack a thin layer's confinement, though a monolayer's are those of the lone sheet. A crystal's have r²SCAN's shift from spin–orbit coupling, which nothing else has, and a glass's lie in the tails of its bands. Against 10 measured levels of dangling bonds at Si and SiC under SiO₂, HSE06 was 0.58 eV off on average (28% of the gap). That failed our check, as it did no better between like cases than predicting no change. On Si its +1/0 levels were on average 0.31 eV too low (28%), and its 0/−1 levels 0.13 eV too high (12%). On SiC those of a C adatom over a second-layer C, which may not be the measured centre, were 2.01 eV too high (62%). Against 46 measured levels of main-group defects in bulk crystals, placed in the middle of such stacks' channels, HSE06 gave a value for 43, and was 0.13 eV off on average (7% of the gap). That missed our marks, but beat predicting no change between like cases. Against 24 measured levels of transition metals placed likewise, HSE06 was 0.18 eV off on average (13% of the gap). That passed our check. Against 9 measured levels in insulators, which are less surely assigned, HSE06 gave a value for 7, and was 0.54 eV off on average (8% of the insulator's calculated gap), mostly too low. That missed our marks, but beat predicting no change between like cases. Against 36 measured valence offsets at insulators, HSE06 was 0.73 eV off on average (36% of their size), mostly too low. That missed our marks, but beat predicting no change between like cases. HSE06's isotropic hyperfine couplings were a median of 22% from 9 measured ones. That missed our marks, but beat predicting no change between like cases."], "members": [{"member": "in charge +1, 5.5 Å into the amorphous Al₂O₃ from interface 1, amorphous ZrO₂ under amorphous Al₂O₃; in charge −1, 4.7 Å into the amorphous Al₂O₃ from interface 2, amorphous ZrO₂ over amorphous Al₂O₃ (started beside O185)", "HSE06": 3.87, "HISS": 4.46, "TASK": 3.33, "r²SCAN": 3.08}, {"member": "in charge +1, 3.4 Å into the amorphous Al₂O₃ from interface 2, amorphous ZrO₂ over amorphous Al₂O₃; in charge −1, 1.8 Å into the amorphous Al₂O₃ from interface 2, amorphous ZrO₂ over amorphous Al₂O₃ (started beside O202)", "note": "In HSE06 these atoms have left their sites in the clean stack, by up to 1.5 Å: in charge +1, Al166. The energies and levels of such a charge include that rearrangement. In HSE06's charge 0 the H is no atom or hydride, but still a proton on an anion, and each electron beyond charge +1 lies on the stack's own atoms beside it.", "HSE06": 4.11, "HISS": 4.69, "TASK": 3.42, "r²SCAN": 3.3}, {"member": "in charge +1, 1.9 Å into the amorphous Al₂O₃ from interface 2, amorphous ZrO₂ over amorphous Al₂O₃; in charge −1, 0.1 Å into the amorphous ZrO₂ from interface 2, amorphous ZrO₂ over amorphous Al₂O₃ (started beside O203)", "note": "In charge 0 the atoms ended in different forms in HSE06 and r²SCAN, so part of their difference is one of structure. In HSE06's charge 0 the H is no atom or hydride, but still a proton on an anion, and each electron beyond charge +1 lies on the stack's own atoms beside it.", "HSE06": 3.61, "HISS": 4.17, "TASK": 3.11, "r²SCAN": 2.83}, {"member": "in charge +1, 1.9 Å into the amorphous Al₂O₃ from interface 2, amorphous ZrO₂ over amorphous Al₂O₃; in charge −1, 0.1 Å into the amorphous ZrO₂ from interface 2, amorphous ZrO₂ over amorphous Al₂O₃ (started beside O214)", "note": "In charge 0 the atoms ended in different forms in HSE06 and r²SCAN, so part of their difference is one of structure. In HSE06's charge 0 the H is no atom or hydride, but still a proton on an anion, and each electron beyond charge +1 lies on the stack's own atoms beside it.", "HSE06": 3.61, "HISS": 4.17, "TASK": 3.11, "r²SCAN": 2.83}, {"member": "in charge +1, 0.4 Å into the amorphous Al₂O₃ from interface 2, amorphous ZrO₂ over amorphous Al₂O₃; in charge −1, 0.1 Å into the amorphous ZrO₂ from interface 2, amorphous ZrO₂ over amorphous Al₂O₃ (started beside O177)", "note": "In charge 0 the atoms ended in different forms in HSE06 and r²SCAN, so part of their difference is one of structure. In HSE06's charge 0 the H is no atom or hydride, but still a proton on an anion, and each electron beyond charge +1 lies on the stack's own atoms beside it.", "HSE06": 3.56, "HISS": 4.13, "TASK": 3.02, "r²SCAN": 2.76}, {"member": "in charge +1, 0.4 Å into the amorphous Al₂O₃ from interface 2, amorphous ZrO₂ over amorphous Al₂O₃; in charge −1, 0.1 Å into the amorphous ZrO₂ from interface 2, amorphous ZrO₂ over amorphous Al₂O₃ (started beside O230)", "note": "In charge 0 the atoms ended in different forms in HSE06 and r²SCAN, so part of their difference is one of structure. In HSE06's charge 0 the H is no atom or hydride, but still a proton on an anion, and each electron beyond charge +1 lies on the stack's own atoms beside it.", "HSE06": 3.56, "HISS": 4.12, "TASK": 3.02, "r²SCAN": 2.75}, {"member": "in charge +1, 2.0 Å into the amorphous ZrO₂ from interface 2, amorphous ZrO₂ over amorphous Al₂O₃; in charge −1, 2.3 Å into the amorphous ZrO₂ from interface 2, amorphous ZrO₂ over amorphous Al₂O₃ (started beside O198)", "note": "In charge +1 the atoms ended in different forms in HSE06 and r²SCAN, so part of their difference is one of structure. In HSE06's charge 0 the H is no atom or hydride, but still a proton on an anion, and each electron beyond charge +1 lies on the stack's own atoms beside it.", "HSE06": 3.96, "HISS": 4.56, "TASK": 3.39, "r²SCAN": 3.16}, {"member": "in charge +1, 4.6 Å into the amorphous ZrO₂ from interface 2, amorphous ZrO₂ over amorphous Al₂O₃; in charge −1, 4.9 Å into the amorphous ZrO₂ from interface 2, amorphous ZrO₂ over amorphous Al₂O₃ (started beside O58)", "note": "In HSE06's charge 0 the H is no atom or hydride, but still a proton on an anion, and each electron beyond charge +1 lies on the stack's own atoms beside it.", "HSE06": 3.58, "HISS": 4.13, "TASK": 3.11, "r²SCAN": 2.82}], "agreement": {"margin": 0.05, "HISS against HSE06": {"on_each_member's_sign": {"agree": 8, "disagree": 0}, "on_each_pair's_order": {"agree": 18, "disagree": 0, "too_close_to_tell": 10}, "mean_difference": 0.571, "mean_absolute_difference_as_percent_of_the_mean_size": 15.3, "mean_absolute_difference_in_changes_between_members_as_percent_of_their_mean_size": 8.5}, "TASK against HSE06": {"on_each_member's_sign": {"agree": 8, "disagree": 0}, "on_each_pair's_order": {"agree": 17, "disagree": 0, "too_close_to_tell": 11}, "mean_difference": -0.544, "mean_absolute_difference_as_percent_of_the_mean_size": 14.6, "mean_absolute_difference_in_changes_between_members_as_percent_of_their_mean_size": 29.9}, "r²SCAN against HSE06": {"on_each_member's_sign": {"agree": 8, "disagree": 0}, "on_each_pair's_order": {"agree": 18, "disagree": 0, "too_close_to_tell": 10}, "mean_difference": -0.791, "mean_absolute_difference_as_percent_of_the_mean_size": 21.2, "mean_absolute_difference_in_changes_between_members_as_percent_of_their_mean_size": 8.5}}}, {"quantity": "the level +1/0, in eV over the valence edge of amorphous ZrO₂", "methods_and_checks": ["Plane-wave PAW DFT, with waves that fade out about a cutoff of 510 eV and end at 561, the one k-point (¼, ¼, ¼) and 0.01 eV of Gaussian smearing. The meta-GGA r²SCAN and the screened hybrid HSE06 each relaxed all the atoms, at a fixed lattice. Each cell is a periodic stack of 200 to 350 atoms or so, and a charge's images are corrected for in a model of layered dielectrics. Each charge has the lowest form that a search found near that site with the charge kept at the defect. Where a level lies outside the stack's gap, one of its charges is only metastable, and may lie several eV over a form that gives its carrier to the bands. A layer's band edges are calculated apart, in the same functional on a k-mesh, and lined up by the potential at its inner atoms. They are the bulk material's, and lack a thin layer's confinement, though a monolayer's are those of the lone sheet. A crystal's have r²SCAN's shift from spin–orbit coupling, which nothing else has, and a glass's lie in the tails of its bands. Against 10 measured levels of dangling bonds at Si and SiC under SiO₂, HSE06 was 0.58 eV off on average (28% of the gap). That failed our check, as it did no better between like cases than predicting no change. On Si its +1/0 levels were on average 0.31 eV too low (28%), and its 0/−1 levels 0.13 eV too high (12%). On SiC those of a C adatom over a second-layer C, which may not be the measured centre, were 2.01 eV too high (62%). Against 46 measured levels of main-group defects in bulk crystals, placed in the middle of such stacks' channels, HSE06 gave a value for 43, and was 0.13 eV off on average (7% of the gap). That missed our marks, but beat predicting no change between like cases. Against 24 measured levels of transition metals placed likewise, HSE06 was 0.18 eV off on average (13% of the gap). That passed our check. Against 9 measured levels in insulators, which are less surely assigned, HSE06 gave a value for 7, and was 0.54 eV off on average (8% of the insulator's calculated gap), mostly too low. That missed our marks, but beat predicting no change between like cases. Against 36 measured valence offsets at insulators, HSE06 was 0.73 eV off on average (36% of their size), mostly too low. That missed our marks, but beat predicting no change between like cases. HSE06's isotropic hyperfine couplings were a median of 22% from 9 measured ones. That missed our marks, but beat predicting no change between like cases."], "members": [{"member": "in charge +1, 5.5 Å into the amorphous Al₂O₃ from interface 1, amorphous ZrO₂ under amorphous Al₂O₃; in charge 0, 4.7 Å into the amorphous Al₂O₃ from interface 2, amorphous ZrO₂ over amorphous Al₂O₃ (started beside O185)", "note": "In HSE06 these two charges are never the lowest together.", "HSE06": 5.52, "HISS": 6.16, "TASK": 5.01, "r²SCAN": 4.54}, {"member": "in charge +1, 3.4 Å into the amorphous Al₂O₃ from interface 2, amorphous ZrO₂ over amorphous Al₂O₃; in charge 0, 1.4 Å into the amorphous Al₂O₃ from interface 2, amorphous ZrO₂ over amorphous Al₂O₃ (started beside O202)", "note": "In HSE06 these two charges are never the lowest together. In HSE06 these atoms have left their sites in the clean stack, by up to 1.5 Å: in charge +1, Al166. The energies and levels of such a charge include that rearrangement. In HSE06's charge 0 the H is no atom or hydride, but still a proton on an anion, and each electron beyond charge +1 lies on the stack's own atoms beside it.", "HSE06": 4.84, "HISS": 5.51, "TASK": 4.28, "r²SCAN": 4.09}, {"member": "in charge +1, 1.9 Å into the amorphous Al₂O₃ from interface 2, amorphous ZrO₂ over amorphous Al₂O₃; in charge 0, 0.3 Å into the amorphous Al₂O₃ from interface 2, amorphous ZrO₂ over amorphous Al₂O₃ (started beside O203)", "note": "In HSE06 these two charges are never the lowest together. In charge 0 the atoms ended in different forms in HSE06 and r²SCAN, so part of their difference is one of structure. In HSE06's charge 0 the H is no atom or hydride, but still a proton on an anion, and each electron beyond charge +1 lies on the stack's own atoms beside it.", "HSE06": 4.81, "HISS": 5.42, "TASK": 4.52, "r²SCAN": 4.53}, {"member": "in charge +1, 1.9 Å into the amorphous Al₂O₃ from interface 2, amorphous ZrO₂ over amorphous Al₂O₃; in charge 0, 0.3 Å into the amorphous Al₂O₃ from interface 2, amorphous ZrO₂ over amorphous Al₂O₃ (started beside O214)", "note": "In HSE06 these two charges are never the lowest together. In charge 0 the atoms ended in different forms in HSE06 and r²SCAN, so part of their difference is one of structure. In HSE06's charge 0 the H is no atom or hydride, but still a proton on an anion, and each electron beyond charge +1 lies on the stack's own atoms beside it.", "HSE06": 4.81, "HISS": 5.42, "TASK": 4.52, "r²SCAN": 4.51}, {"member": "in charge +1, 0.4 Å into the amorphous Al₂O₃ from interface 2, amorphous ZrO₂ over amorphous Al₂O₃; in charge 0, 0.3 Å into the amorphous Al₂O₃ from interface 2, amorphous ZrO₂ over amorphous Al₂O₃ (started beside O177)", "note": "In HSE06 these two charges are never the lowest together. In charge 0 the atoms ended in different forms in HSE06 and r²SCAN, so part of their difference is one of structure. In HSE06's charge 0 the H is no atom or hydride, but still a proton on an anion, and each electron beyond charge +1 lies on the stack's own atoms beside it.", "HSE06": 4.71, "HISS": 5.33, "TASK": 4.34, "r²SCAN": 4.24}, {"member": "in charge +1, 0.4 Å into the amorphous Al₂O₃ from interface 2, amorphous ZrO₂ over amorphous Al₂O₃; in charge 0, 1.6 Å into the amorphous ZrO₂ from interface 2, amorphous ZrO₂ over amorphous Al₂O₃ (started beside O230)", "note": "In HSE06 these two charges are never the lowest together. In charge 0 the atoms ended in different forms in HSE06 and r²SCAN, so part of their difference is one of structure. In HSE06's charge 0 the H is no atom or hydride, but still a proton on an anion, and each electron beyond charge +1 lies on the stack's own atoms beside it.", "HSE06": 4.85, "HISS": 5.46, "r²SCAN": 4.02}, {"member": "in charge +1, 2.0 Å into the amorphous ZrO₂ from interface 2, amorphous ZrO₂ over amorphous Al₂O₃; in charge 0, 1.9 Å into the amorphous ZrO₂ from interface 2, amorphous ZrO₂ over amorphous Al₂O₃ (started beside O198)", "note": "In HSE06 these two charges are never the lowest together. In charge +1 the atoms ended in different forms in HSE06 and r²SCAN, so part of their difference is one of structure. In HSE06's charge 0 the H is no atom or hydride, but still a proton on an anion, and each electron beyond charge +1 lies on the stack's own atoms beside it.", "HSE06": 4.37, "HISS": 5.01, "TASK": 3.9}, {"member": "in charge +1, 4.6 Å into the amorphous ZrO₂ from interface 2, amorphous ZrO₂ over amorphous Al₂O₃; in charge 0, 4.2 Å into the amorphous ZrO₂ from interface 2, amorphous ZrO₂ over amorphous Al₂O₃ (started beside O58)", "note": "In HSE06 these two charges are never the lowest together. In HSE06's charge 0 the H is no atom or hydride, but still a proton on an anion, and each electron beyond charge +1 lies on the stack's own atoms beside it.", "HSE06": 4.61, "HISS": 5.26, "TASK": 4.12, "r²SCAN": 3.82}]}, {"quantity": "the formation energy of charge −1, in eV, with atoms exchanged with their elements and the Fermi level at the valence edge of amorphous ZrO₂", "methods_and_checks": ["Plane-wave PAW DFT, with waves that fade out about a cutoff of 510 eV and end at 561, the one k-point (¼, ¼, ¼) and 0.01 eV of Gaussian smearing. The meta-GGA r²SCAN and the screened hybrid HSE06 each relaxed all the atoms, at a fixed lattice. Each cell is a periodic stack of 200 to 350 atoms or so, and a charge's images are corrected for in a model of layered dielectrics. Each charge has the lowest form that a search found near that site with the charge kept at the defect. Where a level lies outside the stack's gap, one of its charges is only metastable, and may lie several eV over a form that gives its carrier to the bands. A layer's band edges are calculated apart, in the same functional on a k-mesh, and lined up by the potential at its inner atoms. They are the bulk material's, and lack a thin layer's confinement, though a monolayer's are those of the lone sheet. A crystal's have r²SCAN's shift from spin–orbit coupling, which nothing else has, and a glass's lie in the tails of its bands. Against 10 measured levels of dangling bonds at Si and SiC under SiO₂, HSE06 was 0.58 eV off on average (28% of the gap). That failed our check, as it did no better between like cases than predicting no change. On Si its +1/0 levels were on average 0.31 eV too low (28%), and its 0/−1 levels 0.13 eV too high (12%). On SiC those of a C adatom over a second-layer C, which may not be the measured centre, were 2.01 eV too high (62%). Against 46 measured levels of main-group defects in bulk crystals, placed in the middle of such stacks' channels, HSE06 gave a value for 43, and was 0.13 eV off on average (7% of the gap). That missed our marks, but beat predicting no change between like cases. Against 24 measured levels of transition metals placed likewise, HSE06 was 0.18 eV off on average (13% of the gap). That passed our check. Against 9 measured levels in insulators, which are less surely assigned, HSE06 gave a value for 7, and was 0.54 eV off on average (8% of the insulator's calculated gap), mostly too low. That missed our marks, but beat predicting no change between like cases. Against 36 measured valence offsets at insulators, HSE06 was 0.73 eV off on average (36% of their size), mostly too low. That missed our marks, but beat predicting no change between like cases. HSE06's isotropic hyperfine couplings were a median of 22% from 9 measured ones. That missed our marks, but beat predicting no change between like cases."], "members": [{"member": "4.7 Å into the amorphous Al₂O₃ from interface 2, amorphous ZrO₂ over amorphous Al₂O₃ (started beside O185)", "HSE06": 4.67, "HISS": 5.28, "r²SCAN": 3.95}, {"member": "1.8 Å into the amorphous Al₂O₃ from interface 2, amorphous ZrO₂ over amorphous Al₂O₃ (started beside O202)", "note": "In HSE06 these atoms have left their sites in the clean stack, by up to 1.5 Å: in charge +1, Al166. The energies and levels of such a charge include that rearrangement. In HSE06's charge 0 the H is no atom or hydride, but still a proton on an anion, and each electron beyond charge +1 lies on the stack's own atoms beside it.", "HSE06": 4.69, "HISS": 5.21, "r²SCAN": 3.98}, {"member": "0.1 Å into the amorphous ZrO₂ from interface 2, amorphous ZrO₂ over amorphous Al₂O₃ (started beside O214)", "note": "In charge 0 the atoms ended in different forms in HSE06 and r²SCAN, so part of their difference is one of structure. In HSE06's charge 0 the H is no atom or hydride, but still a proton on an anion, and each electron beyond charge +1 lies on the stack's own atoms beside it.", "HSE06": 4.16, "HISS": 4.71, "r²SCAN": 3.42}, {"member": "0.1 Å into the amorphous ZrO₂ from interface 2, amorphous ZrO₂ over amorphous Al₂O₃ (started beside O203)", "note": "In charge 0 the atoms ended in different forms in HSE06 and r²SCAN, so part of their difference is one of structure. In HSE06's charge 0 the H is no atom or hydride, but still a proton on an anion, and each electron beyond charge +1 lies on the stack's own atoms beside it.", "HSE06": 4.16, "HISS": 4.71, "r²SCAN": 3.42}, {"member": "0.1 Å into the amorphous ZrO₂ from interface 2, amorphous ZrO₂ over amorphous Al₂O₃ (started beside O177)", "note": "In charge 0 the atoms ended in different forms in HSE06 and r²SCAN, so part of their difference is one of structure. In HSE06's charge 0 the H is no atom or hydride, but still a proton on an anion, and each electron beyond charge +1 lies on the stack's own atoms beside it.", "HSE06": 4.16, "HISS": 4.71, "r²SCAN": 3.42}, {"member": "0.1 Å into the amorphous ZrO₂ from interface 2, amorphous ZrO₂ over amorphous Al₂O₃ (started beside O230)", "note": "In charge 0 the atoms ended in different forms in HSE06 and r²SCAN, so part of their difference is one of structure. In HSE06's charge 0 the H is no atom or hydride, but still a proton on an anion, and each electron beyond charge +1 lies on the stack's own atoms beside it.", "HSE06": 4.16, "HISS": 4.7, "r²SCAN": 3.41}, {"member": "2.3 Å into the amorphous ZrO₂ from interface 2, amorphous ZrO₂ over amorphous Al₂O₃ (started beside O198)", "note": "In charge +1 the atoms ended in different forms in HSE06 and r²SCAN, so part of their difference is one of structure. In HSE06's charge 0 the H is no atom or hydride, but still a proton on an anion, and each electron beyond charge +1 lies on the stack's own atoms beside it.", "HSE06": 4.26, "HISS": 4.82, "r²SCAN": 3.48}, {"member": "4.9 Å into the amorphous ZrO₂ from interface 2, amorphous ZrO₂ over amorphous Al₂O₃ (started beside O58)", "note": "In HSE06's charge 0 the H is no atom or hydride, but still a proton on an anion, and each electron beyond charge +1 lies on the stack's own atoms beside it.", "HSE06": 4.15, "HISS": 4.65, "r²SCAN": 3.36}], "agreement": {"margin": 0.05, "all methods": {"on_each_member's_sign": {"agree": 8, "disagree": 0}, "on_each_pair's_order": {"agree": 17, "disagree": 0, "too_close_to_tell": 11}}, "HISS against HSE06": {"on_each_member's_sign": {"agree": 8, "disagree": 0}, "on_each_pair's_order": {"agree": 17, "disagree": 0, "too_close_to_tell": 11}, "mean_difference": 0.547, "mean_absolute_difference_as_percent_of_the_mean_size": 12.7, "mean_absolute_difference_in_changes_between_members_as_percent_of_their_mean_size": 15.1}, "r²SCAN against HSE06": {"on_each_member's_sign": {"agree": 8, "disagree": 0}, "on_each_pair's_order": {"agree": 17, "disagree": 0, "too_close_to_tell": 11}, "mean_difference": -0.746, "mean_absolute_difference_as_percent_of_the_mean_size": 17.3, "mean_absolute_difference_in_changes_between_members_as_percent_of_their_mean_size": 13.4}}}, {"quantity": "the level 0/−1, in eV over the valence edge of amorphous ZrO₂", "methods_and_checks": ["Plane-wave PAW DFT, with waves that fade out about a cutoff of 510 eV and end at 561, the one k-point (¼, ¼, ¼) and 0.01 eV of Gaussian smearing. The meta-GGA r²SCAN and the screened hybrid HSE06 each relaxed all the atoms, at a fixed lattice. Each cell is a periodic stack of 200 to 350 atoms or so, and a charge's images are corrected for in a model of layered dielectrics. Each charge has the lowest form that a search found near that site with the charge kept at the defect. Where a level lies outside the stack's gap, one of its charges is only metastable, and may lie several eV over a form that gives its carrier to the bands. A layer's band edges are calculated apart, in the same functional on a k-mesh, and lined up by the potential at its inner atoms. They are the bulk material's, and lack a thin layer's confinement, though a monolayer's are those of the lone sheet. A crystal's have r²SCAN's shift from spin–orbit coupling, which nothing else has, and a glass's lie in the tails of its bands. Against 10 measured levels of dangling bonds at Si and SiC under SiO₂, HSE06 was 0.58 eV off on average (28% of the gap). That failed our check, as it did no better between like cases than predicting no change. On Si its +1/0 levels were on average 0.31 eV too low (28%), and its 0/−1 levels 0.13 eV too high (12%). On SiC those of a C adatom over a second-layer C, which may not be the measured centre, were 2.01 eV too high (62%). Against 46 measured levels of main-group defects in bulk crystals, placed in the middle of such stacks' channels, HSE06 gave a value for 43, and was 0.13 eV off on average (7% of the gap). That missed our marks, but beat predicting no change between like cases. Against 24 measured levels of transition metals placed likewise, HSE06 was 0.18 eV off on average (13% of the gap). That passed our check. Against 9 measured levels in insulators, which are less surely assigned, HSE06 gave a value for 7, and was 0.54 eV off on average (8% of the insulator's calculated gap), mostly too low. That missed our marks, but beat predicting no change between like cases. Against 36 measured valence offsets at insulators, HSE06 was 0.73 eV off on average (36% of their size), mostly too low. That missed our marks, but beat predicting no change between like cases. HSE06's isotropic hyperfine couplings were a median of 22% from 9 measured ones. That missed our marks, but beat predicting no change between like cases."], "members": [{"member": "in charge 0, 4.7 Å into the amorphous Al₂O₃ from interface 2, amorphous ZrO₂ over amorphous Al₂O₃; in charge −1, 4.7 Å into the amorphous Al₂O₃ from interface 2, amorphous ZrO₂ over amorphous Al₂O₃ (started beside O185)", "note": "In HSE06 these two charges are never the lowest together.", "HSE06": 2.22, "HISS": 2.76, "TASK": 1.64, "r²SCAN": 1.62}, {"member": "in charge 0, 1.4 Å into the amorphous Al₂O₃ from interface 2, amorphous ZrO₂ over amorphous Al₂O₃; in charge −1, 1.8 Å into the amorphous Al₂O₃ from interface 2, amorphous ZrO₂ over amorphous Al₂O₃ (started beside O202)", "note": "In HSE06 these two charges are never the lowest together. In HSE06 these atoms have left their sites in the clean stack, by up to 1.5 Å: in charge +1, Al166. The energies and levels of such a charge include that rearrangement. In HSE06's charge 0 the H is no atom or hydride, but still a proton on an anion, and each electron beyond charge +1 lies on the stack's own atoms beside it.", "HSE06": 3.38, "HISS": 3.87, "TASK": 2.56, "r²SCAN": 2.52}, {"member": "in charge 0, 0.3 Å into the amorphous Al₂O₃ from interface 2, amorphous ZrO₂ over amorphous Al₂O₃; in charge −1, 0.1 Å into the amorphous ZrO₂ from interface 2, amorphous ZrO₂ over amorphous Al₂O₃ (started beside O214)", "note": "In HSE06 these two charges are never the lowest together. In charge 0 the atoms ended in different forms in HSE06 and r²SCAN, so part of their difference is one of structure. In HSE06's charge 0 the H is no atom or hydride, but still a proton on an anion, and each electron beyond charge +1 lies on the stack's own atoms beside it.", "HSE06": 2.42, "HISS": 2.92, "TASK": 1.7, "r²SCAN": 1.14}, {"member": "in charge 0, 0.3 Å into the amorphous Al₂O₃ from interface 2, amorphous ZrO₂ over amorphous Al₂O₃; in charge −1, 0.1 Å into the amorphous ZrO₂ from interface 2, amorphous ZrO₂ over amorphous Al₂O₃ (started beside O203)", "note": "In HSE06 these two charges are never the lowest together. In charge 0 the atoms ended in different forms in HSE06 and r²SCAN, so part of their difference is one of structure. In HSE06's charge 0 the H is no atom or hydride, but still a proton on an anion, and each electron beyond charge +1 lies on the stack's own atoms beside it.", "HSE06": 2.42, "HISS": 2.92, "TASK": 1.7, "r²SCAN": 1.13}, {"member": "in charge 0, 0.3 Å into the amorphous Al₂O₃ from interface 2, amorphous ZrO₂ over amorphous Al₂O₃; in charge −1, 0.1 Å into the amorphous ZrO₂ from interface 2, amorphous ZrO₂ over amorphous Al₂O₃ (started beside O177)", "note": "In HSE06 these two charges are never the lowest together. In charge 0 the atoms ended in different forms in HSE06 and r²SCAN, so part of their difference is one of structure. In HSE06's charge 0 the H is no atom or hydride, but still a proton on an anion, and each electron beyond charge +1 lies on the stack's own atoms beside it.", "HSE06": 2.42, "HISS": 2.92, "TASK": 1.7, "r²SCAN": 1.28}, {"member": "in charge 0, 1.6 Å into the amorphous ZrO₂ from interface 2, amorphous ZrO₂ over amorphous Al₂O₃; in charge −1, 0.1 Å into the amorphous ZrO₂ from interface 2, amorphous ZrO₂ over amorphous Al₂O₃ (started beside O230)", "note": "In HSE06 these two charges are never the lowest together. In charge 0 the atoms ended in different forms in HSE06 and r²SCAN, so part of their difference is one of structure. In HSE06's charge 0 the H is no atom or hydride, but still a proton on an anion, and each electron beyond charge +1 lies on the stack's own atoms beside it."}, {"member": "in charge 0, 1.9 Å into the amorphous ZrO₂ from interface 2, amorphous ZrO₂ over amorphous Al₂O₃; in charge −1, 2.3 Å into the amorphous ZrO₂ from interface 2, amorphous ZrO₂ over amorphous Al₂O₃ (started beside O198)", "note": "In HSE06 these two charges are never the lowest together. In charge +1 the atoms ended in different forms in HSE06 and r²SCAN, so part of their difference is one of structure. In HSE06's charge 0 the H is no atom or hydride, but still a proton on an anion, and each electron beyond charge +1 lies on the stack's own atoms beside it.", "HSE06": 3.55, "HISS": 4.1, "TASK": 2.87}, {"member": "in charge 0, 4.2 Å into the amorphous ZrO₂ from interface 2, amorphous ZrO₂ over amorphous Al₂O₃; in charge −1, 4.9 Å into the amorphous ZrO₂ from interface 2, amorphous ZrO₂ over amorphous Al₂O₃ (started beside O58)", "note": "In HSE06 these two charges are never the lowest together. In HSE06's charge 0 the H is no atom or hydride, but still a proton on an anion, and each electron beyond charge +1 lies on the stack's own atoms beside it.", "HSE06": 2.55, "HISS": 3.01, "TASK": 2.09, "r²SCAN": 1.82}]}, {"quantity": "the formation energy of charge 0, in eV, with atoms exchanged with their elements", "methods_and_checks": ["Plane-wave PAW DFT, with waves that fade out about a cutoff of 510 eV and end at 561, the one k-point (¼, ¼, ¼) and 0.01 eV of Gaussian smearing. The meta-GGA r²SCAN and the screened hybrid HSE06 each relaxed all the atoms, at a fixed lattice. Each cell is a periodic stack of 200 to 350 atoms or so, and a charge's images are corrected for in a model of layered dielectrics. Each charge has the lowest form that a search found near that site with the charge kept at the defect. Where a level lies outside the stack's gap, one of its charges is only metastable, and may lie several eV over a form that gives its carrier to the bands. A layer's band edges are calculated apart, in the same functional on a k-mesh, and lined up by the potential at its inner atoms. They are the bulk material's, and lack a thin layer's confinement, though a monolayer's are those of the lone sheet. A crystal's have r²SCAN's shift from spin–orbit coupling, which nothing else has, and a glass's lie in the tails of its bands. Against 10 measured levels of dangling bonds at Si and SiC under SiO₂, HSE06 was 0.58 eV off on average (28% of the gap). That failed our check, as it did no better between like cases than predicting no change. On Si its +1/0 levels were on average 0.31 eV too low (28%), and its 0/−1 levels 0.13 eV too high (12%). On SiC those of a C adatom over a second-layer C, which may not be the measured centre, were 2.01 eV too high (62%). Against 46 measured levels of main-group defects in bulk crystals, placed in the middle of such stacks' channels, HSE06 gave a value for 43, and was 0.13 eV off on average (7% of the gap). That missed our marks, but beat predicting no change between like cases. Against 24 measured levels of transition metals placed likewise, HSE06 was 0.18 eV off on average (13% of the gap). That passed our check. Against 9 measured levels in insulators, which are less surely assigned, HSE06 gave a value for 7, and was 0.54 eV off on average (8% of the insulator's calculated gap), mostly too low. That missed our marks, but beat predicting no change between like cases. Against 36 measured valence offsets at insulators, HSE06 was 0.73 eV off on average (36% of their size), mostly too low. That missed our marks, but beat predicting no change between like cases. HSE06's isotropic hyperfine couplings were a median of 22% from 9 measured ones. That missed our marks, but beat predicting no change between like cases."], "members": [{"member": "4.7 Å into the amorphous Al₂O₃ from interface 2, amorphous ZrO₂ over amorphous Al₂O₃ (started beside O185)", "HSE06": 2.44, "HISS": 2.52, "r²SCAN": 2.33}, {"member": "1.4 Å into the amorphous Al₂O₃ from interface 2, amorphous ZrO₂ over amorphous Al₂O₃ (started beside O202)", "note": "In HSE06 these atoms have left their sites in the clean stack, by up to 1.5 Å: in charge +1, Al166. The energies and levels of such a charge include that rearrangement. In HSE06's charge 0 the H is no atom or hydride, but still a proton on an anion, and each electron beyond charge +1 lies on the stack's own atoms beside it.", "HSE06": 1.31, "HISS": 1.34, "r²SCAN": 1.46}, {"member": "0.3 Å into the amorphous Al₂O₃ from interface 2, amorphous ZrO₂ over amorphous Al₂O₃ (started beside O214)", "note": "In charge 0 the atoms ended in different forms in HSE06 and r²SCAN, so part of their difference is one of structure. In HSE06's charge 0 the H is no atom or hydride, but still a proton on an anion, and each electron beyond charge +1 lies on the stack's own atoms beside it.", "HSE06": 1.75, "HISS": 1.78}, {"member": "0.3 Å into the amorphous Al₂O₃ from interface 2, amorphous ZrO₂ over amorphous Al₂O₃ (started beside O203)", "note": "In charge 0 the atoms ended in different forms in HSE06 and r²SCAN, so part of their difference is one of structure. In HSE06's charge 0 the H is no atom or hydride, but still a proton on an anion, and each electron beyond charge +1 lies on the stack's own atoms beside it.", "HSE06": 1.75, "HISS": 1.78, "r²SCAN": 2.29}, {"member": "0.3 Å into the amorphous Al₂O₃ from interface 2, amorphous ZrO₂ over amorphous Al₂O₃ (started beside O177)", "note": "In charge 0 the atoms ended in different forms in HSE06 and r²SCAN, so part of their difference is one of structure. In HSE06's charge 0 the H is no atom or hydride, but still a proton on an anion, and each electron beyond charge +1 lies on the stack's own atoms beside it.", "HSE06": 1.75, "HISS": 1.78, "r²SCAN": 2.14}, {"member": "1.6 Å into the amorphous ZrO₂ from interface 2, amorphous ZrO₂ over amorphous Al₂O₃ (started beside O230)", "note": "In charge 0 the atoms ended in different forms in HSE06 and r²SCAN, so part of their difference is one of structure. In HSE06's charge 0 the H is no atom or hydride, but still a proton on an anion, and each electron beyond charge +1 lies on the stack's own atoms beside it."}, {"member": "1.9 Å into the amorphous ZrO₂ from interface 2, amorphous ZrO₂ over amorphous Al₂O₃ (started beside O198)", "note": "In charge +1 the atoms ended in different forms in HSE06 and r²SCAN, so part of their difference is one of structure. In HSE06's charge 0 the H is no atom or hydride, but still a proton on an anion, and each electron beyond charge +1 lies on the stack's own atoms beside it.", "HSE06": 0.71, "HISS": 0.71, "r²SCAN": 0.7}, {"member": "4.2 Å into the amorphous ZrO₂ from interface 2, amorphous ZrO₂ over amorphous Al₂O₃ (started beside O58)", "note": "In HSE06's charge 0 the H is no atom or hydride, but still a proton on an anion, and each electron beyond charge +1 lies on the stack's own atoms beside it.", "HSE06": 1.6, "HISS": 1.64}]}]}